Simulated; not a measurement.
{"property": "capture of carriers at a defect's level", "host": "4H-SiC", "formula": "SiC", "space_group": "P6_3mc", "defect": "C on a site of Si next to an interstitial O", "symbol": "C_Si–O_i", "level": "(+2/+1)", "lies_on": "the quasi-cubic site of Si", "method": "Every value is calculated by DFT, and not measured, in our plane-wave PAW DFT code. Each is under its method's name: the screened hybrid HSE06; DD-r²SCAN, which is r²SCAN with a share of 1/ε∞ = 0.151 of unscreened exact exchange; the middle-range hybrid HISS; or plain r²SCAN, whose gap is too narrow. The cell has 160 sites, on r²SCAN's lattice, with a shifted 2×2×2 k-mesh and smooth cutoffs centred on 510 eV (HSE06 and HISS) and 540 eV (DD-r²SCAN and r²SCAN). Each charge's start came from a search of many sites, shapes and spins in r²SCAN and HSE06, on an earlier build. HSE06 relaxed those starts. To find two states that a downhill path joins, one charge's structure is then given the other charge and relaxed. Each method relaxed both states at those spins, and followed each along the line through the minima, with closed shells kept unpolarised. Lower electronic states were searched for at both minima's structures, and not at the other points. The points take a looser SCF tolerance than the default, which moved a test's energy by under 0.2 meV. Where the carrier leaves its orbital on the defect, the difference of the two curves is extended as a straight line. Levels have Kumagai and Oba's correction (Phys. Rev. B 89, 195205), and count from that method's own band edges. The ions beyond the cell are added, as a second vibration that a point charge displaces, to the relaxation energies, Huang–Rhys factors, light, barriers and cross-sections. Cross-sections follow Alkauskas, Yan and Van de Walle (Phys. Rev. B 90, 075202), on each method's anharmonic curves. All take HSE06's electron–phonon coupling with the bands within 26 meV of the edge, uncorrected for the cell's charge, and a point charge's Sommerfeld factor at HSE06's harmonic mean mass. That analysis is by our own code. There is no spin–orbit coupling, dispersion term, vibrational entropy or narrowing of the gap by vibrations.", "lab_check": {"result": "This kind missed most of the marks that were set before it was compared with measurements. Only its levels passed. The figures are HSE06's, mostly for Si, Ge and GaN, and no gate oxide or silicon nitride was checked.", "levels": "Passed in HSE06 and DD-r²SCAN, and missed in the other two. 55 of 57 were found, and missed by 0.13 eV on average (10% of the gap), and by up to 0.67. DD-r²SCAN's missed by 0.13, HISS's by 0.18 and r²SCAN's by 0.28. Differences within a host missed by 0.14 eV, which is 90% of their mean size, though those over 0.2 eV had the right sign in 93% of pairs. The only three in oxides (Ga₂O₃ and ZnO) were all about 0.4 eV too shallow (34 to 71% of their depth). HSE06's gaps of GaN and AlN are 8% too narrow, and the other hybrids' 5 to 16% too wide. Oxides' gaps may be further off.", "relaxation_energies": "Missed. 20 were too large by 0.17 eV on average (53% of the measured mean), as an offset and not a factor, and the other hybrids' were larger still. In GaN about 0.07 eV of that comes from how the measured ones are defined. Changes within a host were good to 28%, and those over 0.1 eV had the right sign in 96% of pairs. Ten phonon energies were 37% too low, largely as they leave out the ions beyond the cell.", "light": "Missed. All 16 energies were too low, by 0.45 eV on average (17%; DD-r²SCAN's missed by 12% and HISS's by 11%) and by up to 1.3 in ZnO, though changes over 0.2 eV within a host all had the right sign. Ten widths in GaN were within 11% on average, but their order was unreliable.", "cross_sections": "Missed badly. 30 of 44 got a value. The 16 that release under three times their relaxation energy were off by a median factor of 10, and by up to 10⁵. The other 14 were off by a median factor of about 6,000, and by up to 10¹⁰ or more, nearly all too low, as were all 7 at attractive centres.", "barriers": "Missed. The cross-sections' own had a value for only 11, which missed by 0.02 eV on average, or as much as their size. Of the 16 classical barriers on the curves, 8 were under 0.1 eV, and the rest were 0.12 to 2.3 eV. So a high barrier or a small cross-section here doesn't show that the real capture is slow."}, "known_error": "A random sample, of 69 levels of 25 defects, was repeated in HSE06 in a cell about twice as large, at one k-point. In gaps over 2 eV the levels moved by 0.3% of the gap on average, the relaxation energies by 1.5% of their mean and the barriers by 5% of theirs. In narrower gaps those were 1.3%, 7% and 27%, the last mostly in a few cases. Cross-sections typically moved under twofold, but at worst by over 10⁵ (in Ge). By the later, fuller set of those repeats, about one in nine distances between the minima, and one in seven Huang–Rhys factors, moved by 10% or more. Searching 26 crossings in all coordinates changed their barriers by about 20% of their mean, and lowered 5 by over 0.1 eV. In a small cell, VASP's HSE06 repeated 172 sums of the two relaxation energies to 0.3% of their mean in the wider gaps, and to 0.5% in the narrower. In one more it ended in another electronic state, and was 55% higher. A barrier that rests on an extended curve is rough. Searching 61 defects again, with three times the random moves, found a lower state at 7 of their 183 stable charges (4%).", "definitions": "Q is the mass-weighted distance along the straight line from the higher charge's minimum (x = 0) to the lower's (x = 1). A charge's relaxation energy is its energy at the other's structure above its own minimum. Its phonon energy is from the cell's curvature along Q about that minimum, and its Huang–Rhys factor counts the phonons in its relaxation. A barrier on the curves is the least classical energy at which the two states meet, with the carrier at its band's edge. Tunnelling or a crossing off the line can make a real activation energy far lower, and a repulsive centre's field adds to it. Marcus's is (released − λ)²/4λ, for the mean relaxation energy λ, where the two are within twofold. A capture is inverted if it releases more than the final charge's relaxation energy. Light's energies are vertical ones, between the level and that band's edge. They're given where they lie in the gap and both charges keep the carrier on the defect, and don't show that it glows. A width is at half height, for a Gaussian. It takes one vibration along the line for all those in the cell, and so is narrower than they would give wherever soft and stiff ones both take part. A cross-section is for direct capture by many phonons alone, into one final structure, and is the coefficient over √(3kT/m), with the density-of-states mass. It leaves out capture through excited or hydrogen-like states, other vibrations, Auger capture and light, so a real one can be far larger. The carrier is taken to be in its band, though many oxides trap holes by themselves. A host's atom between the sites, with an empty site beside it, has sometimes just swung aside by about 1 Å, with its bonds whole. A small v is a vacancy.", "notes_with_values_in_HSE06_unless_they_name_another_method": ["Some of these results are doubtful; see the notes after them."], "band_gap_eV": {"HSE06": 3.14, "DD-r²SCAN": 3.5, "HISS": 3.68, "r²SCAN": 2.61}, "level_above_valence_band_eV": {"HSE06": 0.11, "DD-r²SCAN": 0.11, "HISS": 0.22, "r²SCAN": -0.28}, "distance_between_the_minima_u½Å": {"HSE06": 0.97, "DD-r²SCAN": 0.95, "HISS": 1.0, "r²SCAN": 0.87}, "longest_move_of_an_atom_Å": {"HSE06": 0.12, "DD-r²SCAN": 0.11, "HISS": 0.12, "r²SCAN": 0.1}, "part_of_each_relaxation_energy_from_ions_beyond_the_cell_eV": 0.09, "states": [{"charge": 2, "net_spin_μB": 0, "structure_in_HSE06": "One C lies on a 4-fold site of Si, with 4 C at 1.46 to 1.69 Å. One O lies 0.65 Å from a 4-fold site of C, with 1 C at 1.32 Å and 2 Si at 1.83 to 1.92 Å. Of the host's other atoms, these have drawn apart: Si–C from 1.90 to 2.69 Å and C–Si from 1.88 to 2.68 Å.", "relaxation_energy_eV": {"HSE06": 0.51, "DD-r²SCAN": 0.51, "HISS": 0.6, "r²SCAN": 0.4}, "phonon_energy_meV": {"HSE06": 61, "DD-r²SCAN": 62, "HISS": 64, "r²SCAN": 59}, "Huang_Rhys_factor": {"HSE06": 7.7, "DD-r²SCAN": 7.5, "HISS": 8.6, "r²SCAN": 6.0}}, {"charge": 1, "net_spin_μB": 1, "structure_in_HSE06": "One C lies on a 4-fold site of Si, with 4 C at 1.50 to 1.68 Å. One O lies 0.73 Å from a 4-fold site of C, with 1 C at 1.38 Å and 2 Si at 1.76 to 1.79 Å. Those two atoms are 2.45 Å apart. Of the host's other atoms, these have drawn apart: Si–C from 1.90 to 2.58 Å and C–Si from 1.88 to 2.61 Å.", "relaxation_energy_eV": {"HSE06": 0.64, "DD-r²SCAN": 0.64, "HISS": 0.73, "r²SCAN": 0.54}, "phonon_energy_meV": {"HSE06": 73, "DD-r²SCAN": 74, "HISS": 76, "r²SCAN": 72}, "Huang_Rhys_factor": {"HSE06": 8.3, "DD-r²SCAN": 8.2, "HISS": 9.1, "r²SCAN": 7.0}}], "electron_capture": {"reaction": "C_Si–O_i(+2) + e⁻ → C_Si–O_i(+1)", "centre": "attractive", "energy_released_eV": {"HSE06": 3.03, "DD-r²SCAN": 3.39, "HISS": 3.46, "r²SCAN": 2.89}, "barrier_rests_on_an_extended_curve_in": "HSE06, DD-r²SCAN, HISS and r²SCAN", "Marcus's_barrier_eV": {"HSE06": "over 2.5", "DD-r²SCAN": "over 2.5", "HISS": "over 2.5", "r²SCAN": "over 2.5"}, "emitted_light_eV": {"HSE06": 2.39, "DD-r²SCAN": 2.75, "HISS": 2.73, "r²SCAN": 2.35}, "its_width_at_0_K_eV": {"HSE06": 0.54, "DD-r²SCAN": 0.54, "HISS": 0.57, "r²SCAN": 0.5}, "doubts_on_the_cross_section": "In HSE06 the capture releases over three times its relaxation energy, where one vibration gives far too little, and other routes usually take over. An attractive centre often captures much faster through its hydrogen-like states.", "direct_multiphonon_cross_section_at_300_K_cm²": {"HSE06": "under 1e-24", "DD-r²SCAN": "under 1e-24", "HISS": "under 1e-24", "r²SCAN": "under 1e-24"}, "in_HSE06": {"coupling_eV_per_u½Å": 0.032, "coupling_taken_at": "C_Si–O_i(+1)", "Sommerfeld_factor_at_300_K": 19.0}}, "hole_capture": {"reaction": "C_Si–O_i(+1) + h⁺ → C_Si–O_i(+2)", "centre": "repulsive", "energy_released_eV": {"HSE06": 0.11, "DD-r²SCAN": 0.11, "HISS": 0.22, "r²SCAN": -0.28}, "barrier_on_the_curves_eV": {"HSE06": 0.09, "DD-r²SCAN": 0.09, "HISS": 0.07}, "Marcus's_barrier_eV": {"HSE06": 0.09, "DD-r²SCAN": 0.09, "HISS": 0.07, "r²SCAN": 0.3}, "absorbed_light_that_frees_the_carrier_eV": {"HSE06": 0.75, "DD-r²SCAN": 0.75, "HISS": 0.95, "r²SCAN": 0.26}, "doubts_on_the_cross_section": "With the coupling at C_Si–O_i(+1) instead, HSE06 gives 9.2e-19 cm².", "direct_multiphonon_cross_section_at_300_K_cm²": {"HSE06": 2.3e-20, "DD-r²SCAN": 2.4e-20, "HISS": 5.8e-20, "r²SCAN": "under 1e-24"}, "its_range_among_the_hybrids_in_decades": 0.4, "in_HSE06": {"coupling_eV_per_u½Å": 0.0078, "coupling_taken_at": "C_Si–O_i(+2)", "Sommerfeld_factor_at_300_K": 0.0028, "coefficient_at_300_K_cm³_per_s": 2.1e-13, "cross_section_cm²": {"150 K": 2.9e-21, "450 K": 7.2e-20}, "its_activation_energy_near_300_K_eV": 0.08}}, "agreement_between_methods": {"the_level_lies": {"in the gap's lower half": "HSE06, DD-r²SCAN and HISS", "outside the gap": "r²SCAN"}, "the_lower_barrier_on_the_curves_is": {"the hole's": "HSE06, DD-r²SCAN, HISS and r²SCAN"}, "the_electron's_capture_is": {"inverted": "HSE06, DD-r²SCAN, HISS and r²SCAN"}, "the_hole's_capture_is": {"not inverted": "HSE06, DD-r²SCAN, HISS and r²SCAN"}, "range_of_λ_among_the_hybrids_as_percent_of_its_mean": 15}, "atoms_in_HSE06": {"orbital_that_takes_the_carrier": "By Löwdin's projections at x = 0.5 and one k-point, which can make like atoms differ, it has 62% on C2 (mostly p) and 6% on C5 (mostly p), and 4% on the half of the atoms that is furthest from the defect.", "bonds_and_near_distances_that_change_most_Å_from_+2_to_+1": ["Si2–O1 1.920 → 1.785", "C2–Si3 1.990 → 1.887", "Si1–O1 1.826 → 1.759", "C2–O1 1.323 → 1.381", "Si4–C5 1.940 → 1.894", "C2–C1 1.460 → 1.503"], "columns": "atom | place at x = 0, in Å from the defect's middle | move to x = 1, in Å | moments at x = 0 and 1, in μB | Bader charges likewise", "nearest_atoms": ["O1 | 0.99 0.27 -0.58 | 0.11 -0.02 -0.03 | 0.00 0.09 | -1.52 -1.57", "C1 | -0.99 -0.27 0.58 | -0.01 0.07 -0.02 | 0.00 0.03 | 0.07 0.09", "C2 | 0.04 0.70 0.23 | 0.06 0.06 -0.05 | 0.00 0.55 | 0.17 -0.23", "C3 | -0.85 -1.76 -0.07 | 0.00 0.02 -0.01 | 0.00 0.00 | -2.02 -2.07", "C4 | -0.90 -0.21 2.22 | -0.02 0.01 -0.02 | 0.00 0.04 | -2.03 -2.09", "C5 | -2.26 0.61 -0.10 | -0.04 -0.02 0.03 | 0.00 0.04 | -1.99 -2.07", "Si1 | 0.77 0.64 -2.35 | 0.02 -0.02 0.06 | 0.00 0.03 | 2.93 2.95", "Si2 | 2.49 -0.35 0.45 | -0.04 0.02 -0.04 | 0.00 0.02 | 2.90 2.94", "Si3 | 0.58 2.58 0.58 | -0.01 -0.04 -0.02 | 0.00 0.04 | 2.85 2.88", "Si4 | -3.92 -0.23 0.47 | -0.01 0.01 0.00 | 0.00 0.01 | 2.85 2.86"]}, "curves_in_HSE06": {"columns": "x | Q in u½Å | the cell's energy in eV above its own minimum, of C_Si–O_i(+2) | of C_Si–O_i(+1). Brackets mark a point that the curve leaves out, as one charge's electrons are changing their state there or before it, and a dash one that wasn't obtained.", "points": ["-2.61 | -2.53 | 2.583 | –", "-1.88 | -1.83 | 1.388 | (3.780)", "-1.21 | -1.18 | 0.592 | 2.437", "-0.58 | -0.56 | 0.137 | 1.310", "0.00 | 0.00 | 0.000 | 0.551", "0.25 | 0.24 | 0.026 | 0.316", "0.50 | 0.48 | 0.105 | 0.143", "0.75 | 0.73 | 0.237 | 0.036", "1.00 | 0.97 | 0.423 | 0.000", "1.49 | 1.45 | 0.940 | 0.149", "1.98 | 1.92 | 1.650 | 0.614", "2.46 | 2.38 | 2.557 | 1.415", "2.94 | 2.85 | (3.721) | 2.617"]}, "host_crystal": {"primitive_cell_Å": ["3.0779 0.0000 0.0000", "-1.5390 2.6655 0.0000", "0.0000 0.0000 10.0772"], "supercell_matrix": [[0, 4, 0], [2, -1, -1], [-5, -2, 0]], "nearest_image_Å": 12.3, "means_over_directions_in_r²SCAN": {"optical_permittivity": 6.64, "static_permittivity": 10.0, "mean_longitudinal_optical_phonon_meV": 121}, "masses_of_one_band_and_valley_in_HSE06": {"electron": {"density_of_states": 0.35, "harmonic_mean": 0.34}, "hole": {"density_of_states": 1.6, "harmonic_mean": 0.68}}}, "notes_on_the_results": {"notes_with_values_in_HSE06_unless_they_name_another_method": ["This C_Si–O_i(+2) lies 2.29 eV above the lowest that was found at that charge, which is no longer the defect as it's named. The level between the two charges' lowest states is at 2.40 eV from the valence band's edge.", "C_Si–O_i(+2) is never the lowest charge among the forms that keep its name (a negative U), by at least 0.04 eV: +3 and +1 are equal at 0.15 eV from the valence band's edge.", "The search for starts, in HSE06 or r²SCAN, met a state well under its own lowest C_Si–O_i(+2), at this charge or another, in which the host had rearranged further or another defect had formed. That state wasn't taken as a start.", "At the other charge's structure C_Si–O_i(+2) has a lower electronic state than the one whose values are given: by 0.08 eV in r²SCAN (net spin 0.5 μB).", "The search for starts, in HSE06 or r²SCAN, met a state well under its own lowest C_Si–O_i(+1), at this charge or another, in which the host had rearranged further or another defect had formed. That state wasn't taken as a start.", "In r²SCAN the level lies outside the gap, so one of the two charges would give up its carrier to a band."]}, "run_times": ["HSE06 relaxation and search for lower electronic states in our DFT code, 3 runs (161 atoms): 26 to 34 s each on one H100.", "HSE06 in our DFT code: both charges' relaxations, the points of both curves, and the searches for lower electronic states (161 atoms): 200 s on one H100.", "HSE06 relaxation of the perfect supercell, and band edges in the primitive cell, in our DFT code (160 atoms): 17 s on one H200.", "HSE06 electron–phonon couplings with the band edges in our DFT code (161 atoms): 158 s on one H100.", "DD-r²SCAN in our DFT code: both charges' relaxations, the points of both curves, and the searches for lower electronic states (161 atoms): 286 s on one H100.", "DD-r²SCAN relaxation of the perfect supercell, and band edges in the primitive cell, in our DFT code (160 atoms): 22 s on one H200.", "HISS in our DFT code: both charges' relaxations, the points of both curves, and the searches for lower electronic states (161 atoms): 252 s on one H100.", "HISS relaxation of the perfect supercell, and band edges in the primitive cell, in our DFT code (160 atoms): 24 s on one H200.", "r²SCAN in our DFT code: both charges' relaxations, the points of both curves, and the searches for lower electronic states (161 atoms): 1,479 s on 32 vCPUs (AMD EPYC 9755).", "r²SCAN relaxation of the perfect supercell, and band edges in the primitive cell, in our DFT code (160 atoms): 27 s on 32 vCPUs (AMD EPYC)."]}